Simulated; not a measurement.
{"formula": "Sr3Au4In", "space_group": "Immm", "property": "electric field gradients and quadrupole couplings", "method": {"name": "r²SCAN", "program": "dft", "known_error": "These runs use's own PAW data, which differ from the ground state's."}, "notes": ["The gradients are for atoms at rest. Vzz is the tensor's principal value of largest size. A coupling is the size of eQVzz/h, for the isotope's tabulated quadrupole moment Q (Stone, IAEA, INDC(NDS)-0833, 2021). A site's number counts its element's sites in the structure's order.", "Spin–orbit coupling is left out, which can move the gradients at and beside Au and In. In our tests it moved some heavy elements' by next to nothing, and Bi's in Bi₂Se₃ by over half."], "caution": "Some of these results are doubtful; see the notes after them.", "values": {"sites": {"Sr1": {"Vzz_1e21_V_per_m2": 3.99, "asymmetry": 0.86, "isotope": "87Sr", "quadrupole_coupling_size_MHz": 29.4, "highest_NQR_line_MHz": 4.59}, "Sr2": {"Vzz_1e21_V_per_m2": 2.25, "asymmetry": 0.72, "isotope": "87Sr", "quadrupole_coupling_size_MHz": 16.6, "highest_NQR_line_MHz": 2.65}, "Au": {"Vzz_1e21_V_per_m2": -30.7, "asymmetry": 0.26, "Vzz_axis": "at 20° to its shortest bond (to Au)", "isotope": "197Au", "quadrupole_coupling_size_MHz": 406, "highest_NQR_line_MHz": 205}, "In": {"Vzz_1e21_V_per_m2": 15.6, "asymmetry": 0.14, "isotope": "115In", "quadrupole_coupling_size_MHz": 290, "highest_NQR_line_MHz": 48.3}}}, "structure": {"cell": {"a": 4.41, "b": 6.934, "c": 15.45}, "sites": [["Sr", "2a", 0, 0, 0], ["Sr", "4j", 0.5, 0, 0.3109], ["Au", "8l", 0, 0.3013, 0.3789], ["In", "2c", 0.5, 0.5, 0]], "relaxed_in": "r²SCAN", "starting_structure": "a calculated one from the Alexandria database"}, "ground_state": {"method": "r²SCAN", "program": "dft", "energy_above_hull_meV_per_atom": 95, "magnetic_order": "none"}, "notes_on_the_results": {"notes": ["By Löwdin's projections in the DFT code, Au's d orbitals hold 9.71 electrons, and dxy + dx²−y² − (dxz + dyz)/2 − dz² is +0.04, with z along the axis of Vzz. These counts move charge from anions to cations, so they compare only between sites with like neighbours, and to about 0.03 electron. A positive imbalance makes Vzz more positive, but uneven p orbitals, which aren't counted, often outweigh it.", "The gradient at Au is less sure than the known error says. Those of linear gold(I) were 11 to 38% too small, and those of square-planar gold(III) up to 1.9 mm/s off, most of all where the measured one is near zero.", "At Sr1, Sr2 and In, a coarser mesh of k-points may change the gradient by up to a quarter, or by 0.04 × 10²¹ V/m² where it is small.", "Where the asymmetry is near 1, Vzz's sign and axis say little."]}, "run_times": {"this_property": ["r²SCAN single point with electric field gradients (8 atoms, 1,728 k-points): 2.1 min on 4 vCPUs (Intel Xeon).", "r²SCAN single point with electric field gradients on a coarser k-mesh as a check (8 atoms, 960 k-points): 70 s on 4 vCPUs (Intel Xeon).", "r²SCAN single point (8 atoms, 432 k-points): 29 s on 4 vCPUs (AMD EPYC).", "Together these used 15 vCPU-minutes."]}}